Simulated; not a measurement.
{"formula": "TlIn2SnBr5", "space_group": "Cmc2_1", "property": "electric field gradients and quadrupole couplings", "method": {"name": "r²SCAN+rVV10", "program": "dft", "known_error": "In our tests on 74 crystals, 83 quadrupole couplings of various elements lay typically 10% from the measured ones, and within 25% four times in five, though small ones can be far off."}, "notes": ["The gradients are for atoms at rest. Vzz is the tensor's principal value of largest size. A coupling is the size of eQVzz/h, for the isotope's tabulated quadrupole moment Q (Stone, IAEA, INDC(NDS)-0833, 2021). A site's number counts its element's sites in the structure's order.", "Spin–orbit coupling is left out, which can move the gradients at and beside Tl, In and Sn. In our tests it moved some heavy elements' by next to nothing, and Bi's in Bi₂Se₃ by over half.", "We haven't compared a gradient at Tl with measurement, so the known error doesn't cover it.", "The remaining notes are on the crystal's structure and ground state.", "Without spin–orbit coupling, the gap in r²SCAN+rVV10 of a halide of Tl or Pb is typically about 10% too narrow.", "With spin–orbit coupling a gap in r²SCAN+rVV10 is usually too narrow, so it needn't be nearer the real one than the gap without."], "caution": "Some of these results are doubtful; see the notes after them.", "structure": {"cell": {"a": 4.241, "b": 19.153, "c": 16.066}, "sites": [["Tl", "4a", 0, 0.0536, 0], ["In", "4a", 0, 0.3609, 0.1697], ["In", "4a", 0, 0.4326, 0.7896], ["Sn", "4a", 0, 0.2546, 0.4041], ["Br", "4a", 0, 0.0184, 0.6808], ["Br", "4a", 0, 0.1074, 0.4413], ["Br", "4a", 0, 0.2219, 0.0301], ["Br", "4a", 0, 0.2523, 0.7698], ["Br", "4a", 0, 0.4124, 0.3607]], "relaxed_in": "r²SCAN+rVV10", "starting_structure": "a calculated one from the Alexandria database"}, "values": {"sites": {"Tl": {"Vzz_1e21_V_per_m2": -10.1, "asymmetry": 0.93}, "In1": {"Vzz_1e21_V_per_m2": -3.14, "asymmetry": 0.7, "isotope": "115In", "quadrupole_coupling_size_MHz": 58.7, "highest_NQR_line_MHz": 9.38}, "In2": {"Vzz_1e21_V_per_m2": -2.3, "asymmetry": 0.46, "isotope": "115In", "quadrupole_coupling_size_MHz": 43.0, "highest_NQR_line_MHz": 7.04}, "Sn": {"Vzz_1e21_V_per_m2": -1.17, "asymmetry": 0.77}, "Br1": {"Vzz_1e21_V_per_m2": -7.5, "asymmetry": 0.16, "Vzz_axis": "towards a neighbouring Tl", "isotope": "79Br", "quadrupole_coupling_size_MHz": 56.0, "highest_NQR_line_MHz": 28.1}, "Br2": {"Vzz_1e21_V_per_m2": 16.2, "asymmetry": 0.28, "Vzz_axis": "along its bonds to Sn and Tl", "isotope": "79Br", "quadrupole_coupling_size_MHz": 121, "highest_NQR_line_MHz": 61.3}, "Br3": {"Vzz_1e21_V_per_m2": -8.4, "asymmetry": 0.03, "Vzz_axis": "towards a neighbouring Tl", "isotope": "79Br", "quadrupole_coupling_size_MHz": 62.7, "highest_NQR_line_MHz": 31.4}, "Br4": {"Vzz_1e21_V_per_m2": -10.1, "asymmetry": 0.15, "Vzz_axis": "at 76° to its shortest bond (to Sn)", "isotope": "79Br", "quadrupole_coupling_size_MHz": 75.5, "highest_NQR_line_MHz": 37.9}, "Br5": {"Vzz_1e21_V_per_m2": -10.9, "asymmetry": 0.51, "Vzz_axis": "along a", "isotope": "79Br", "quadrupole_coupling_size_MHz": 81.7, "highest_NQR_line_MHz": 42.6}}}, "ground_state": {"method": "r²SCAN+rVV10", "program": "dft", "energy_above_hull_meV_per_atom": 98, "magnetic_order": "none"}, "notes_on_the_results": {"notes": ["By Löwdin's projections, Br2's p orbital along the axis of Vzz holds 1.67 electrons, and the two across it 1.85 each on average; Br4's p orbital along the axis of Vzz holds 1.85 electrons, and the two across it 1.75 each on average; Br5's p orbital along the axis of Vzz holds 1.85 electrons, and the two across it 1.74 each on average. These counts move charge from anions to cations, so they compare only between sites with like neighbours, and to about 0.03 electron. In our tests an imbalance of under 0.2 electron followed the gradient poorly.", "Where the asymmetry is near 1, Vzz's sign and axis say little.", "The remaining notes are on the crystal's structure and ground state.", "The crystal's relaxation moved far from the starting structure."]}, "run_times": {"this_property": ["r²SCAN+rVV10 single point with electric field gradients (18 atoms, 80 k-points): 31 s on 16 vCPUs (Intel Xeon).", "r²SCAN+rVV10 single point (18 atoms, 80 k-points): 54 s on 16 vCPUs (Intel Xeon).", "Together these used 23 vCPU-minutes."]}}